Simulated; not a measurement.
{"formula": "BaBePuN3", "space_group": "P2_1/m", "property": "band gap", "method": {"name": "HSE06, without phonons or spin–orbit coupling", "program": "dft", "known_error": "We have no test on such magnets, and in our tests on four magnetic dioxides of actinides HSE06 missed the measured gap by 0.3 eV on average."}, "notes": ["The least direct gap is taken within one spin.", "HSE06's band edges were sought on its k-mesh, at points where the ground state's bands lie at or near their edges, and where its own levels pointed to a narrower gap. So a place that symmetry doesn't fix is usually taken from those bands, and is only rough.", "HSE06 with spin–orbit coupling isn't set up here for magnets.", "Spin–orbit coupling, which is left out, splits a partly filled f shell, and may change this gap markedly.", "Coordinates of k are in the reciprocal axes of the conventional cell.", "The remaining notes are on the crystal's structure and ground state.", "A partly filled 5f shell has several states in r²SCAN, and a calculation can end in one that is up to 0.1 eV per atom above the lowest, with another gap and another ranking of the magnetic orders. In our tests, r²SCAN's volumes for metals with moments on plutonium ran from 6% too small to 10% too large.", "The ground state's moments on plutonium are the spins alone, without the orbital moments that spin–orbit coupling brings. The real moments on plutonium, and their order, may be quite different, and in many such metals they vanish.", "DFT can miss strong correlation in the 5f bands of plutonium, so the real states at the Fermi level may be quite different.", "r²SCAN can give a metal moments that are too large, or that the real one lacks, and can choose the wrong order."], "caution": "The crystal's structure or ground state is in some doubt; see the notes after the results.", "values": {"band_gap_eV": 0.88, "gap_type": "indirect", "valence_top_at": "zone-boundary point k = (0, 0, 0.5)", "conduction_bottom_at": "near k = (0.5, 0.47, 0)", "least_direct_gap_eV": 1.37, "least_direct_gap_at": "Γ", "band_gap_with_spin_orbit_eV": null}, "structure": {"cell": {"a": 7.408, "b": 3.457, "c": 7.585, "beta": 107.8}, "sites": [["Ba", "2e", 0.2454, 0.25, 0.2004], ["Be", "2e", 0.6024, 0.25, 0.0681], ["Pu", "2e", 0.1646, 0.25, 0.6752], ["N", "2e", 0.4614, 0.25, 0.8469], ["N", "2e", 0.842, 0.25, 0.1331], ["N", "2e", 0.8583, 0.25, 0.535]], "relaxed_in": "r²SCAN", "starting_structure": "a calculated one from the Alexandria database"}, "ground_state": {"method": "r²SCAN", "program": "dft", "energy_above_hull_meV_per_atom": 35, "band_gap_eV": 0.0, "band_gap_with_spin_orbit_eV": 0.0, "magnetic_order": "ferromagnetic", "kind_of_order_is_decided_in_this_method": false}, "notes_on_the_results": {"notes": ["Both edges belong to the majority spin.", "The structure was relaxed as a metal's, since r²SCAN leaves it no gap.", "The remaining notes are on the crystal's structure and ground state.", "The magnetic order is undecided, since the lowest states are too close to rank with confidence.", "The ground state's bands, in r²SCAN, touch or overlap only slightly, and that functional can close a real gap."]}, "run_times": {"this_property": ["HSE06 single point with band energies, 2 runs (12 atoms, 80 k-points, bands at 12 k-points, spin-polarised): 7.9 to 14 min each on 16 vCPUs (Intel Xeon).", "PBEsol+U single point, with its SCF unconverged (12 atoms, 18 k-points, spin-polarised): 37 s on 4 vCPUs (Intel Xeon).", "PBEsol+U single point, 2 runs (12 atoms, 18 k-points, spin-polarised): 6 to 72 s each on 4 vCPUs (Intel Xeon).", "PBEsol+U search for the lowest filling of the orbitals (12 atoms, 18 k-points, spin-polarised, light settings): 75 s on 4 vCPUs (Intel Xeon).", "Together these used 6.1 vCPU-hours."]}}